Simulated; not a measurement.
{"formula": "Y3Cu4Ge4", "space_group": "Immm", "property": "dilute substitutional solute", "of": {"solute": "Mg"}, "method": {"name": "r²SCAN supercell, relaxed in a fixed cell and corrected for its strain", "program": "dft", "known_error": "In pure non-magnetic metals, plain r²SCAN missed 22 measured heats of solution by 0.13 eV on average and up to 0.5, 32 changes of volume by 0.6 Å³ and up to 3.8, with transition metals' the worst, and 18 bindings with a vacancy by 0.07 eV and up to 0.2, and all three heats at saturation were 0.3 to 0.7 eV too high; no compound was checked."}, "notes": ["One atom of Mg took the place of one of Cu or Y or Ge in a supercell of 55 atoms that repeats every 9.9 Å, and the atoms were relaxed in the fixed cell. Each of five unlike sites was calculated.", "An element's sites are numbered in the order in which the structure lists them."], "values": {"replaces": "Cu", "heat_of_solution_from_its_element_eV": -0.09, "chemical_potential_of_the_replaced_atom_for_that_heat_from_its_element_eV": -0.33, "heat_of_solution_at_saturation_eV": 0.29, "change_of_volume_Å3_per_solute_atom": 8.5}, "structure": {"cell": {"a": 4.184, "b": 6.628, "c": 13.88}, "sites": [["Y", "2a", 0, 0, 0], ["Y", "4j", 0.5, 0, 0.3693], ["Cu", "8l", 0, 0.3119, 0.3314], ["Ge", "4h", 0, 0.1907, 0.5], ["Ge", "4i", 0, 0, 0.2169]], "relaxed_in": "r²SCAN", "starting_structure": "a calculated one from the Materials Project"}, "ground_state": {"method": "r²SCAN", "program": "dft", "energy_above_hull_meV_per_atom": 0, "magnetic_order": "none"}, "notes_on_the_results": {"notes": ["Its heat of solution on Cu is −0.09 eV, counted from hcp Mg (space group P6_3/mmc), so dissolving it gives off heat. That is for the growth of the host that favours the solute most, with a chemical potential, counted from the element at 0 K, of −0.33 eV for Cu, in equilibrium with solid Y₃Cu₂Ge₄ from Alexandria. The heat would be 0.16 eV on Y2, 0.34 eV on Y1, 1.07 eV on Ge2 and 1.93 eV on Ge1, in the growth that favours each. So those differences needn't be site preferences. The Mg prefers the site of Cu to that of Y2 by 0.25 eV where the host is grown poorest in Cu, the site of Cu to that of Y2 by 0.27 eV where it is poorest in Y, and the site of Cu to that of Y2 by 0.39 eV where it is poorest in Ge. At saturation the heat on Cu is 0.29 eV, with chemical potentials, counted from the elements at 0 K, of −0.31 eV for Mg and −0.25 eV for Cu, in equilibrium with solid YCuGe (structure by analogy), solid Mg₂Ge from the Materials Project and solid Y₂MgGe₂ from the Materials Project. That heat depends on how stable solid YCuGe really is, for which only a predicted structure was used. The higher the heat at saturation, the less dissolves.", "With the Mg on Cu, relaxing moves the nearest atoms: 4 Ge by 0.11 Å outwards on average; 1 Cu by 0.05 Å outwards. The Mg ends 0.09 Å off the site, and as nearest neighbours has 3 Cu at 2.57 to 3.02 Å and 4 Ge at 2.61 to 2.69 Å. By the cell's stress and the host's bulk modulus, each atom of Mg would swell the crystal by 8.5 Å³, or 49% of a mean atom's volume. For the fixed cell's strain, 0.02 eV has been taken off its energy there. This state has no moments, and no run started with one on the solute.", "On Y2 the Mg would change the volume by −5.0 Å³, and has 6 Cu at 2.92 to 3.00 Å, 8 Ge at 2.96 to 3.62 Å and 1 Y at 3.58 Å. On Y1 it would change the volume by −3.8 Å³, and has 6 Ge at 2.91 to 2.99 Å and 8 Cu at 3.40 Å. On Ge2 it would change the volume by +6.6 Å³, and has 6 Cu at 2.58 to 2.71 Å and 3 Y at 3.07 to 3.11 Å. On Ge1 it would change the volume by +8.1 Å³, and has 2 Cu at 2.56 Å, 1 Ge at 2.60 Å and 2 Y at 3.02 Å.", "No site between the atoms was calculated. Each cell was relaxed again after the Mg had been pushed 0.3 Å off its place, so that no symmetry could hold it. That gained no more than 0.02 eV. A lower form may still have been missed. Zero-point motion and the entropy of vibrations are left out."]}, "run_times": {"this_property": ["Choice of a supercell: 3 s on 16 vCPUs (AMD EPYC).", "r²SCAN single point, 13 runs: from 53 s (55 atoms, 18 k-points, spin-polarised) to 4.1 min (55 atoms, 144 k-points) on 16 vCPUs, summing to 22 min.", "r²SCAN relaxation in a fixed cell, 15 runs (55 atoms, 18 k-points): from 22 s (4 steps) to 89 s (5 steps) on 16 vCPUs, summing to 13 min.", "Together these used 9.3 vCPU-hours.", "Its runs, timed or not, include those on the perfect crystal, but not any shared ones behind its elements' energies and its competing phases."]}}